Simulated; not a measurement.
{"material": "amorphous Zr₇₇P₂₃", "nominal_atomic_percent": {"P": 23.0, "Zr": 77.0}, "how_its_cells_were_made": "The learned potential PET-MAD-S 1.6 cooled 6 melts of about 100 atoms (starting temperature 2500 to 2700 K) at 27 to 30 K/ps, with its pressure corrected to DFT's, to 45% of their starting temperature, and then to 300 K in a few ps. VASP, in r²SCAN at one k-point, without spin, then relaxed each glass's atoms and volume at 0 K. So fast a quench leaves more disorder than a real glass has, and the composition may really crystallise or unmix.", "cell": "Number 4 of 6. One cell's values scatter about the glass's.", "atoms_in_the_cell": {"P": 24, "Zr": 79}, "structure": {"method": "A learned potential's quench, relaxed in r²SCAN by VASP.", "cubic_cell_side_angstrom": 12.835, "positions_angstrom": {"P": [[4.49, 12.74, 5.27], [10.59, 1.16, 11.62], [2.62, 6.69, 0.67], [2.96, 7.21, 9.39], [7.34, 4.65, 0.95], [7.77, 8.54, 8.93], [3.85, 3.06, 9.94], [5.28, 8.97, 12.6], [8.15, 3.61, 4.33], [7.07, 1.61, 7.56], [4.46, 1.71, 1.22], [7.34, 12.55, 2.69], [9.32, 3.72, 9.63], [10.97, 10.72, 5.77], [0.43, 6.37, 7.09], [11.21, 6.71, 2.24], [3.68, 12.32, 9.13], [12.34, 0.52, 3.43], [8.37, 9.13, 3.57], [5.12, 6.26, 5.46], [8.05, 10.94, 12.22], [1.8, 8.53, 4.08], [6.23, 5.86, 10.73], [0.12, 3.51, 9.58]], "Zr": [[10.09, 1.88, 4.15], [6.02, 4.95, 3.25], [2.22, 12.04, 6.9], [6.64, 10.89, 4.74], [3.37, 4.11, 1.3], [8.63, 5.4, 11.63], [1.71, 1.4, 1.51], [2.76, 8.68, 11.66], [1.35, 11.27, 9.87], [1.71, 2.0, 6.04], [10.71, 8.37, 4.23], [9.66, 11.59, 3.69], [10.42, 11.32, 11.16], [8.67, 0.99, 9.64], [11.32, 5.47, 9.19], [10.66, 6.72, 6.69], [3.37, 0.71, 11.72], [4.69, 12.32, 2.56], [6.97, 2.3, 2.15], [2.13, 11.21, 0.67], [0.27, 6.45, 4.43], [4.88, 5.74, 8.12], [6.41, 0.24, 12.79], [7.96, 6.6, 5.21], [1.65, 3.19, 11.73], [5.73, 0.97, 9.96], [11.35, 3.78, 11.7], [10.54, 4.94, 4.29], [4.36, 2.06, 7.35], [6.34, 3.97, 6.26], [5.88, 8.57, 6.88], [12.15, 0.24, 6.05], [5.51, 3.41, 12.2], [5.46, 6.6, 0.58], [2.83, 7.37, 6.45], [12.34, 3.84, 6.63], [0.76, 6.18, 11.45], [6.9, 1.16, 4.95], [0.55, 8.13, 9.11], [2.04, 4.8, 8.61], [3.05, 4.51, 5.65], [0.44, 3.14, 3.76], [0.3, 9.25, 6.44], [0.24, 0.32, 11.78], [4.01, 2.29, 3.87], [11.52, 1.95, 1.29], [8.39, 7.02, 1.88], [6.92, 10.11, 1.53], [6.67, 3.57, 9.34], [3.21, 6.44, 3.3], [12.11, 11.75, 1.34], [5.81, 8.1, 3.7], [9.21, 12.8, 0.81], [8.84, 9.45, 6.6], [3.39, 9.7, 8.39], [8.11, 6.09, 8.48], [1.71, 1.48, 9.0], [10.95, 6.98, 12.43], [9.89, 4.35, 1.55], [5.79, 11.89, 7.48], [2.07, 12.61, 3.95], [7.88, 8.41, 11.71], [0.57, 8.21, 1.56], [10.3, 8.42, 9.64], [9.11, 12.67, 6.73], [0.27, 4.92, 1.38], [0.06, 10.49, 3.84], [3.69, 5.5, 11.21], [3.62, 9.22, 1.94], [3.65, 10.14, 5.07], [5.03, 11.01, 11.13], [10.07, 9.56, 1.15], [8.41, 2.53, 12.22], [11.24, 11.07, 8.38], [9.27, 3.28, 6.94], [12.65, 9.62, 11.87], [5.39, 8.19, 10.0], [7.93, 10.91, 9.51], [11.4, 1.57, 9.01]]}}, "density": {"method": "The volume that VASP's r²SCAN gave after the learned potential's quench.", "known_error": "Against 31 measured amorphous metals it was 3% high on average, and its root-mean-square error in a change was 9%.", "g_per_cm3": 6.24}, "resistivity": {"method": "Calculated by the Kubo–Greenwood formula, in r²SCAN without spin, by our plane-wave PAW DFT code, at 500 eV on a shifted 3×3×3 mesh. The formula's delta function is broadened to a half-width of 0.1 eV at 1/e of its height. The conductivity is averaged over the axes. The structure is VASP's relaxed one, with no thermal motion, so the temperature enters only by the Fermi function. Spin–orbit coupling, localisation beyond the cell, and a real sample's impurities, voids and surfaces are left out.", "known_error": "It narrowly missed our bar on 93 measured amorphous metals with under 40% of Mn, Fe and Co. It was about 10% low on average, and the root-mean-square error of the logarithm was 26% (32% among films), against 53% for one constant. By a split made afterwards, the 71 that are based on transition metals give 21% against 28%, with 83% of clearly different pairs in the right order, where our bar is 85%. All ten that measure over 300 µΩ cm came out at 0.4 to 0.7 of that. Only one of the 93 held nitrogen, and none was a boride or phosphide of an early transition metal.", "cautions": ["Some of these results are doubtful; see the notes after them."], "at_300_k_microohm_cm": 194.0, "at_other_broadenings_microohm_cm": {"0.05 eV": 197.0, "0.2 eV": 181.0, "0.4 eV": 176.0}, "notes_on_the_results": {"cautions": ["In this cell, the program found no broadening at which the conductivity is level at 300 K.", "Among the checked alloys that were calculated at 100 to 200 µΩ cm, one constant did as well as this method (22%), so a small difference from another such alloy may not be real."]}}, "density_of_states": {"method": "Our sums over the same levels, in r²SCAN without spin, by our plane-wave PAW DFT code, each broadened by exp(−x²/s²) with s = 0.15 eV, and counting both spins.", "known_error": "It wasn't checked against measurements. A measured Sommerfeld coefficient is larger than the bare one, by the electrons' coupling to vibrations and spins.", "at_the_fermi_level_per_ev_and_atom": 0.83}, "run_times": ["r²SCAN ground state and Kubo–Greenwood sums in our DFT code (103 atoms): 310 s on 16 vCPUs (AMD EPYC)."]}